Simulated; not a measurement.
{"formula": "TbB2", "space_group": "P6/mmm", "property": "relaxed structure and ground state", "method": {"name": "revPBE", "program": "our DFT code", "in_general": "The crystal is relaxed with density functional theory in our DFT code, a plane-wave PAW code, using revPBE, a GGA functional, with spin. DFT starts from a learned potential's guess (PET-MAD or PET-OMat) where that lies near the starting structure, and from the starting structure too where the guess goes far. A few collinear magnetic orders are tried wherever a moment survives, and the relaxation keeps the starting symmetry unless such an order lowers it. All this is at 0 K, for perfectly ordered crystals, without zero-point energy, spin–orbit coupling, a Hubbard U or long-range dispersion forces.", "caveats": ["Holding 4f in the core can leave false steps in formation energy against La and Lu, which keep it in the valence. We haven't measured them in revPBE. A frozen 4f shell overstates the lanthanides' contraction. In our r²SCAN tests against measured cells, insulators' volumes were typically 2% too large with Pr or Nd and 1 to 2% too small with Dy to Tm, against 0.5% too large with Y, La or Lu.", "Our PAW files hold the 4f electrons of Tb in the core, as those of a trivalent ion, so its 4f moments and levels are left out unless a method treats that shell by name."]}, "notes": ["Tb is calculated as trivalent, with its 4f electrons held in the core, so their moment and levels are left out. Its PAW file is pslibrary's, regenerated by Quantum ESPRESSO 7.5's atomic code with an added f projector that was set by agreement with VASP.", "Holding 4f in the core can leave false steps in formation energy against La and Lu, which keep it in the valence. We haven't measured them in revPBE. A frozen 4f shell overstates the lanthanides' contraction. In our r²SCAN tests against measured cells, insulators' volumes were typically 2% too large with Pr or Nd and 1 to 2% too small with Dy to Tm, against 0.5% too large with Y, La or Lu."], "structure": {"cell": {"a": 3.321, "c": 3.922}, "sites": [["Tb", "1a", 0, 0, 0], ["B", "2d", "1/3", "2/3", 0.5]], "relaxed_in": "revPBE", "starting_structure": "a measured one from the Crystallography Open Database", "before_relaxation": {"space_group": "P6/mmm", "cell": {"a": 3.296, "c": 3.889}, "sites": [["Tb", "1a", 0, 0, 0], ["B", "2d", "1/3", "2/3", 0.5]]}}, "values": {"volume_Å3_per_atom": 12.48, "density_g_per_cm3": 8.0, "formation_energy_eV_per_atom": -0.516, "band_gap_eV": 0.0, "magnetic_order_without_4f_moments": "none"}, "measured": ["Measured at an unlisted temperature: a = 3.296 Å and c = 3.889 Å (High Temperatures-High Pressures 22, 453, 1990; COD 1510844). The relaxed volume is 2.4% larger."], "notes_on_the_results": {"notes": ["Relaxed TbB₂: space group P6/mmm, 3 atoms in the primitive cell, 12.48 Å³ per atom, 8.00 g/cm³", "Neighbours: Tb has 12 B at 2.74 Å and 6 Tb at 3.32 Å. B has 3 B at 1.92 Å and 6 Tb at 2.74 Å.", "Formation energy: −0.516 eV per atom, from hcp Tb (space group P6_3/mmc) and α-rhombohedral B (space group R-3m).", "Magnetism: no moments. No lower state came from starting with parallel spins. Tb's 4f moment is left out, since its 4f electrons are held in the core.", "Band gap (revPBE): none, so it is a metal. The density of states at the Fermi level, averaged over about 0.1 eV, is 0.34 per eV per atom."]}, "run_times": {"this_calculation": ["Our DFT code, revPBE single point, 4 runs (3 atoms): from 1 s (294 k-points, spin-polarised) to 2 s (1,089 k-points, spin-polarised, light settings) on 4 vCPUs (AMD EPYC), summing to 5 s.", "Our DFT code, revPBE relaxation, 2 runs (3 atoms): 3 s (1,210 k-points, 6 steps) and 9 s (6,800 k-points, 5 steps) on 4 vCPUs (AMD EPYC).", "Our DFT code, revPBE single point with band energies (3 atoms, 1,440 k-points, bands at 414 k-points): 2 s on 4 vCPUs (AMD EPYC).", "Together these used 76 vCPU-seconds."]}}